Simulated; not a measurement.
{"formula": "AgZrSi2O7", "space_group": "C2", "property": "magnetic ground state among collinear orders", "method": {"name": "r²SCAN", "program": "dft", "known_error": "On insulators without a U in our tests, it told rightly whether a magnet has a net moment or is an antiferromagnet in 124 of 135, missed measured ordered moments by 0.4 μB on average, and gave an order to 9 of 22 that really have none. Its competing phases and elements may have used any of our builds. Put on one zero, their energies agreed within 0.13 meV per atom in nine of ten, but about one magnetic run in fifty ended in another state."}, "notes": ["The moments are spins alone, and a site's is that within a sphere whose radius is about 0.4 of its atom's shortest bond.", "A label such as O2 counts that element's sites, in the structure's order."], "caution": "Some of these results are doubtful; see the notes after them.", "structure": {"cell": {"a": 6.837, "b": 8.579, "c": 4.77, "beta": 103.77}, "sites": [["Ag", "2a", 0, 0, 0], ["Zr", "2a", 0, 0.6168, 0], ["Si", "4c", 0.2041, 0.2903, 0.4141], ["O", "2b", 0, 0.2321, 0.5], ["O", "4c", 0.1214, 0.8015, 0.2866], ["O", "4c", 0.1718, 0.4559, 0.251], ["O", "4c", 0.2463, 0.6535, 0.7999]], "relaxed_in": "r²SCAN", "starting_structure": "a calculated one from the Open Quantum Materials Database"}, "values": {"magnetic_order": "antiferromagnetic", "kind_of_order_is_decided_in_this_method": true, "net_moment_μB_per_formula_unit": 0.0, "site_moments_μB": {"Ag": [0.47, -0.47], "O2": [0.08, -0.08], "O4": [0.09, -0.09]}, "list_of_orders": [{"order": "the ground state's order (spins opposed in none of the Ag–Ag pairs at 4.77 Å and all at 5.49 Å)", "energy_meV_per_magnetic_atom": -6.2}, {"order": "spins opposed in all of the Ag–Ag pairs at 4.77 Å and none at 5.49 Å", "energy_meV_per_magnetic_atom": -6.1}, {"order": "spins opposed in all of the Ag–Ag pairs at 4.77 Å and half at 5.49 Å", "energy_meV_per_magnetic_atom": -3.4}, {"order": "spins opposed in none of the Ag–Ag pairs at 4.77 Å and half at 5.49 Å", "energy_meV_per_magnetic_atom": -3.2}, {"order": "parallel spins", "energy_meV_per_magnetic_atom": 0}]}, "ground_state": {"method": "r²SCAN", "program": "dft", "energy_above_hull_meV_per_atom": 72}, "notes_on_the_results": {"notes": ["By their coarse meshes of k-points, the list's energies can be several meV off.", "Spins are parallel out to 4.77 Å, and opposed in all of the Ag–Ag pairs at 5.49 Å and in all at 6.71 Å. The spins form alternating (010) layers, 4.3 Å apart.", "This is the lowest state found from seven collinear starts. The list's distances and energies, per Ag, are from rougher runs with fewer k-points, on the structure relaxed from parallel spins. With the full k-points, and relaxed only where that promised a gain, this state lies 6.2 meV per Ag below parallel spins. Relaxing this order promised next to no gain, so its structure is the one to which the parallel start relaxed. The list leaves out further states, from −0.3 up.", "Without a U, the gap in r²SCAN of a compound with moments on an open d shell can be several times too narrow."]}}